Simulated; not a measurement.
{"film": "amorphous WO₃", "guest": "Cu", "method": "Plane-wave PAW DFT in our DFT code, at Γ, in fixed periodic cells with one added atom of the guest. Many starts were proposed by a learned potential, and r²SCAN found every structure here, with a cutoff of 330 eV, coarse grids and a held total spin. Energies are single points at those structures, with a free spin and the program's search for lower electronic states, in r²SCAN, r²SCAN+rVV10 and PBEsol at 570 eV, and in HSE06 and DD-PBE0 at 510 eV. (The cutoffs are smooth, and the program's warnings quote their upper ends, 10% higher.) Another method may prefer another site, spin or path than r²SCAN's. DD-PBE0 is PBE0 with 1/ε∞ of exact exchange, here 0.29. A full shell with a wide gap was tested for a magnetic state only in r²SCAN. There is no spin–orbit coupling, and no thermal or zero-point term. A cell's highest filled and lowest empty Kohn–Sham levels are given where they lie at the guest, shifted for its images, which can put them outside the gap.", "cells": "The film is modelled by 6 periodic cells, with no surface, which were chosen from 7 for a low energy and a wide gap. First the learned potential PET-MAD-S 1.6 quenched them from the melt at a median rate of about 70 K/ps, with springs to keep hot anions from pairing. r²SCAN, in an earlier build of our DFT code, then aged each by keeping whichever of over 100 local disturbances lowered it, and r²SCAN+rVV10 relaxed it to zero stress. The cells that are wide enough to use are open ones, with large voids and many terminal O. This record uses 2 of them.", "check_against_measurements": "We found no measured energy of solution or charge level to check these against. Ten ions' bonds in silica, two silicate glasses and As₂Se₃ were a mean of 3.7% from those in X-ray absorption, and mostly too long, which missed our mark of 3%. The measured ions have compensating charges nearby, which these lack, and six are in a glass of another composition.", "known_errors": "Cells scatter by a median 0.14 eV, and in 10 trials another seed's first search moved the stablest energy by a mean of 0.15 eV (each about 6% of a typical one), and at worst by 0.65 eV. In cells four times as large, 9 energies at charge +1 moved by a mean of 0.02 eV (about 1%), 16 at +2 by 0.10 eV (2%), and 10 at higher charges by 0.25 eV (5%), and at worst by 0.53 eV. About a tenth of charged sites have a potential that is centred away from the guest, and can be further off. VASP's r²SCAN, at the same structures, differed from 21 energies of solution by a mean of 0.04 eV (1.5%). A search twice as hard found a site over 0.1 eV lower for 16 of 81 charges, and ended that much higher for 3. Real films have rarer and deeper sites, and other defects, than a few small cells do, and their density may differ.", "film_alone": {"atoms_in_a_cell": {"O": 81, "W": 27}, "density_g_per_cm3": 5.0, "gap_at_Γ_eV": {"r²SCAN": 2.71, "r²SCAN+rVV10": 2.71, "PBEsol": 2.35, "HSE06": 3.7, "DD-PBE0": 4.81}}, "definitions": "An energy of solution is that of moving one atom from its own crystal (fcc Cu, relaxed in each semilocal method on a dense mesh), or from the vacuum, to the lowest site found in a cell. Any electrons go to or from the middle of that method's gap. A real contact sets another Fermi level, and each eV higher adds the charge × 1 eV, so a negative energy needn't mean that the metal dissolves. A charge is the whole cell's, and needn't be the guest's oxidation state. Its images are corrected by Kumagai and Oba's scheme. Charges from −1 to +2 were tried. A learned potential relaxed over 100 starts in a cell, in its voids and its bonds, and at each charge r²SCAN relaxed the lowest few and some others. In cell 1 r²SCAN also started from low sites found there for Ru, Ir and Ag. In cell 2 r²SCAN also started from low sites found there for Mn, Ir and Zn. The guest replaces no atom, so a slow reaction with the film could end lower. A charge has values only if r²SCAN leaves no loose electron, hole or spin in the film in at least half of the cells, though the film's own bonds may take up or give a pair of electrons. A level under 0 or over the gap lies in a band. Two of the film's atoms count as bonded up to 0.33 Å over their covalent radii's sum, unless both are Si, Ge, B or P and they share two or more N, O or C neighbours. A bond is listed as broken or made only if their distance also changes by over 0.5 Å, and a metal's contacts with metals, Si or Ge aren't listed.", "stablest_charge_at_mid-gap": {"r²SCAN": "+2", "r²SCAN+rVV10": "+2", "PBEsol": "+2", "HSE06": "+2", "DD-PBE0": "+2"}, "its_mean_energy_of_solution_eV": {"from_its_crystal": {"r²SCAN+rVV10": -1.61, "PBEsol": -1.17}, "from_the_free_atom": {"r²SCAN": -5.79, "r²SCAN+rVV10": -5.74, "PBEsol": -5.25, "HSE06": -6.14, "DD-PBE0": -6.35}}, "references'_moments_μB": {"the_free_atom": 1.0}, "mean_charge_levels_over_the_valence_edge_eV": {"r²SCAN": {"+2/+1": 1.76}, "r²SCAN+rVV10": {"+2/+1": 1.78}, "PBEsol": {"+2/+1": 1.19}, "HSE06": {"+2/+1": 2.79}, "DD-PBE0": {"+2/+1": 3.56}}, "methods_agree_on": {"the_stablest_charge": true, "the_sign_from_its_crystal": true, "the_sign_from_the_free_atom": true}, "by_charge": {"+1": {"mean_from_its_crystal_eV": {"r²SCAN": -1.48, "r²SCAN+rVV10": -1.18, "PBEsol": -1.16}, "mean_from_the_free_atom_eV": {"r²SCAN": -5.38, "r²SCAN+rVV10": -5.31, "PBEsol": -5.23, "HSE06": -5.2, "DD-PBE0": -5.2}, "r²SCAN_lowest_sites": {"cell 1": {"from_its_crystal_eV": -1.38, "charge_correction_in_that_eV": 0.15, "film's_bonds_changed": {"broken": {"W–O": 7}, "made": {"W–O": 7}}, "neighbours_Å": "O 1.96, O 1.96, O 1.98, O 2.00", "guest's_Bader_charge_e": 1.02, "cell's_moment_μB": 0, "highest_filled_level": {"over_the_film's_valence_edge_eV": 2.15, "share_on_the_guest": 0.74}, "atoms_within_3.6_Å_of_the_guest_xyz": "O -0.75 1.61 -0.83; O 1.46 -0.24 -1.29; O -1.63 -0.96 0.61; O 0.92 -0.08 1.77; O 3.09 -1.14 0.48; W 2.46 -0.78 2.13; W -3.31 -0.52 0.57; W 3.19 -0.18 -1.40"}, "cell 2": {"from_its_crystal_eV": -1.58, "charge_correction_in_that_eV": 0.13, "film's_bonds_changed": {"broken": {"W–O": 5}, "made": {"W–O": 4}}, "neighbours_Å": "O 1.84, O 1.86, O 1.97", "guest's_Bader_charge_e": 1.0, "cell's_moment_μB": 0, "highest_filled_level": {"over_the_film's_valence_edge_eV": 1.87, "share_on_the_guest": 0.74}, "atoms_within_3.6_Å_of_the_guest_xyz": "O 0.02 -1.75 0.59; O -0.12 1.78 0.55; O 0.70 0.26 -1.82; O 2.25 1.63 1.55; W 0.90 3.15 0.89; O -0.74 -0.40 3.44; W -0.38 -3.20 1.50"}}}, "+2": {"mean_from_its_crystal_eV": {"r²SCAN+rVV10": -1.61, "PBEsol": -1.17}, "mean_from_the_free_atom_eV": {"r²SCAN": -5.79, "r²SCAN+rVV10": -5.74, "PBEsol": -5.25, "HSE06": -6.14, "DD-PBE0": -6.35}, "r²SCAN_lowest_sites": {"cell 1": {"from_its_crystal_eV": -1.92, "charge_correction_in_that_eV": 0.39, "film's_bonds_changed": {"broken": {"W–O": 7}, "made": {"W–O": 7}}, "guest's_Bader_charge_e": 1.36, "cell's_moment_μB": 1.0, "guest's_Hirshfeld_moment_μB": 0.71, "highest_filled_level": {"over_the_film's_valence_edge_eV": -0.42, "share_on_the_guest": 0.41}, "lowest_empty_level": {"over_the_film's_valence_edge_eV": 1.48, "share_on_the_guest": 0.65}, "atoms_within_3.6_Å_of_the_guest_xyz": "O -0.87 1.35 -1.00; O 1.47 -0.17 -1.18; O -1.61 -0.76 0.68; O 0.94 -0.27 1.66; W 2.48 -0.97 2.07; O 3.13 -1.32 0.42; W -3.36 -0.56 0.56; W 3.22 -0.25 -1.46; O 2.20 2.82 0.24"}, "cell 2": {"charge_correction_in_that_eV": 0.33, "film's_bonds_changed": {"broken": {"W–O": 5}, "made": {"W–O": 4}}, "neighbours_Å": "O 1.81, O 1.84, O 1.91", "guest's_Bader_charge_e": 1.34, "cell's_moment_μB": 1.0, "guest's_Hirshfeld_moment_μB": 0.73, "lowest_empty_level": {"over_the_film's_valence_edge_eV": 0.95, "share_on_the_guest": 0.69}, "atoms_within_3.6_Å_of_the_guest_xyz": "O 0.08 -1.76 0.44; O -0.17 1.79 0.36; O 0.62 0.15 -1.80; O 2.13 1.63 1.44; O -0.77 -0.34 3.27; W 0.81 3.21 0.79; W -0.43 -3.19 1.40"}}}}, "charges_with_no_value": {"−1": "In r²SCAN an electron lies in the film, away from the guest, in most or all of the cells.", "0": "In r²SCAN an electron lies in the film, away from the guest, in most or all of the cells."}, "doubts": ["Some of these results are doubtful; see the notes after them."], "notes_on_the_results": {"doubts": ["At charge +1 in cell 1, the film ends 0.38 eV lower in r²SCAN once the guest is taken out again, and that gain isn't counted.", "At charge +1 in cell 2, a site that was lower only by the film's own settling was passed over.", "At charge +2 in cell 1, the film ends 0.38 eV lower in r²SCAN once the guest is taken out again, and that gain isn't counted.", "At charge +2 in cell 2, a site that was lower only by the film's own settling was passed over."]}, "run_times": ["the guest's starting places, by geometry alone, 2 runs: 9 to 10 s each on 4 vCPUs (Intel Xeon).", "relaxations with a learned potential, and not DFT, 16 runs (109 atoms): 3 to 20 s each on one shared H100.", "relaxations at each charge, in r²SCAN at the searches' cutoff, in our DFT code, 2 runs (109 atoms): 106 to 140 s each on one H200.", "relaxations at each charge, in r²SCAN at the searches' cutoff, in our DFT code, 6 runs (109 atoms): 131 to 1,403 s each on 4 vCPUs (AMD EPYC, AMD EPYC 9755).", "relaxations of the film with the guest taken out, in r²SCAN at the searches' cutoff, in our DFT code, 6 runs (108 atoms): 198 to 688 s each on 4 vCPUs (AMD EPYC, AMD EPYC 9755).", "single points in r²SCAN, with the search for lower states, in our DFT code, 6 runs (108 atoms): 155 to 388 s each on 8 vCPUs (AMD EPYC 9755, Intel Xeon 6975P-C).", "single points in r²SCAN, then r²SCAN+rVV10, then PBEsol, with the search for lower states, in our DFT code, 6 runs (108 to 109 atoms): 149 to 717 s each on 8 vCPUs (AMD EPYC, AMD EPYC 9755).", "single points in HSE06, then DD-PBE0, with the search for lower states, in our DFT code, 2 runs (108 atoms): 16 to 29 s each on one H200.", "single points in HSE06, then DD-PBE0, with the search for lower states, in our DFT code, 4 runs (109 atoms): 47 to 84 s each on one H100.", "the free atom in r²SCAN, in our DFT code (1 atoms): 21 s on 8 vCPUs (AMD EPYC).", "the free atom in r²SCAN+rVV10, in our DFT code (1 atoms): 31 s on 8 vCPUs (AMD EPYC).", "the free atom in PBEsol, in our DFT code (1 atoms): 10 s on 8 vCPUs (AMD EPYC).", "the free atom in HSE06, in our DFT code (1 atoms): 35 s on 8 vCPUs (AMD EPYC).", "the free atom in DD-PBE0, in our DFT code (1 atoms): 49 s on 8 vCPUs (AMD EPYC).", "the guest's own crystal, relaxed in r²SCAN, in our DFT code (1 atoms): 8 s on 8 vCPUs (AMD EPYC).", "the guest's own crystal, relaxed in r²SCAN+rVV10, in our DFT code (1 atoms): 10 s on 8 vCPUs (AMD EPYC).", "the guest's own crystal, relaxed in PBEsol, in our DFT code (1 atoms): 7 s on 8 vCPUs (AMD EPYC)."]}